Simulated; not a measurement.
{"formula": "Sr2Au4SnSb3", "space_group": "P-4m2", "property": "Bader charges", "method": {"name": "r²SCAN+rVV10, with Bader's analysis of the density", "program": "our DFT code", "known_error": "In our tests on over 100 crystals, our DFT code's and VASP's mean charges of an element differed by 0.01 e in the median, and by about 0.3 e at most, in perchlorates, where our DFT code's match a calculation with all the electrons."}, "notes": ["Sites are numbered by element in the order of the structure's list, and are given only where an element's atoms differ by 0.05 e or more.", "A Bader charge is not an oxidation state: in a salt it's usually smaller, and in an alloy it also counts how the atoms share the space.", "Our own script averages the atoms' charges, and gives any maximum of the density on a bond between two like atoms of a non-metal or metalloid to those atoms.", "Electrons between the atoms, as in an electride, count as an atom's unless the density has a maximum there.", "The values leave out spin–orbit coupling."], "structure": {"cell": {"a": 4.705, "c": 11.394}, "sites": [["Sr", "2g", 0, 0.5, 0.2361], ["Au", "1a", 0, 0, 0], ["Au", "1b", 0.5, 0.5, 0], ["Au", "2g", 0, 0.5, 0.6366], ["Sn", "1c", 0.5, 0.5, 0.5], ["Sb", "1d", 0, 0, 0.5], ["Sb", "2g", 0, 0.5, 0.8689]], "relaxed_in": "r²SCAN+rVV10", "starting_structure": "a calculated one from the Alexandria database"}, "values": {"mean_charges_e": {"Sr": 1.47, "Au": -0.83, "Sn": 0.32, "Sb": 0.02}, "charges_of_unlike_sites_e": {"Au1": -0.66, "Au2": -0.66, "Au3": -0.99}, "mean_basin_volumes_Å3": {"Sr": 20.4, "Au": 26.7, "Sn": 24.8, "Sb": 26.6}}, "ground_state": {"method": "r²SCAN+rVV10", "program": "our DFT code", "energy_above_hull_meV_per_atom": 58, "magnetic_order": "none"}, "run_times": {"this_property": ["Our DFT code, r²SCAN+rVV10 single point with Bader charges (10 atoms, 384 k-points): 52 s on 4 vCPUs (AMD EPYC)."]}}